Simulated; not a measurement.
{"formula": "LaAl3O6", "space_group": "C2/c", "property": "refractive index and optical absorption", "method": {"name": "r²SCAN by independent particles, moved to HSE06's gap, without excitons, local fields, phonons or spin–orbit coupling", "program": "dft", "known_error": "In our tests on 54 crystals with direct gaps over 1.2 eV, it missed the refractive index measured below the gap by 3% on average, while Abbe numbers were about a quarter too high, and absorption near the edge was often only half the measured."}, "notes": ["r²SCAN misplaces the f levels of La, so the transitions from or to them are unreliable.", "The remaining notes are on the crystal's structure and ground state.", "The gap in r²SCAN is typically 20 to 30% too narrow, by our tests."], "structure": {"cell": {"a": 10.789, "b": 8.885, "c": 6.231, "beta": 119.05}, "sites": [["La", "4e", 0, 0.1852, 0.25], ["Al", "4e", 0, 0.8083, 0.25], ["Al", "8f", 0.2044, 0.4411, 0.1755], ["O", "8f", 0.103, 0.2842, 0.0215], ["O", "8f", 0.1097, 0.0805, 0.6807], ["O", "8f", 0.1727, 0.4292, 0.4356]], "relaxed_in": "r²SCAN", "starting_structure": "a calculated one from the Alexandria database"}, "values": {"refractive_index_at_long_wavelengths": 1.72, "electronic_permittivity": 2.95, "refractive_index_at_589_nm": 1.74, "refractive_index_at_589_nm_by_polarisation": {"nearly perpendicular to the bc plane": 1.71, "along b": 1.73, "at 7° from c": 1.77}, "birefringence_at_long_wavelengths": 0.065, "birefringence_at_589_nm": 0.066, "abbe_number": 53, "onset_of_direct_absorption_at_1_per_μm_eV": 6.04, "onset_above_band_gap_eV": 0.34, "onset_of_direct_absorption_at_10_per_μm_eV": 6.76, "direct_absorption_at_589_nm_per_μm": 0, "efficiency_of_an_ideal_solar_cell_0.5_μm_thick_by_direct_absorption_percent": 0.0}, "ground_state": {"method": "r²SCAN", "program": "dft", "energy_above_hull_meV_per_atom": 103, "magnetic_order": "none"}, "notes_on_the_results": {"notes": ["Every transition is moved up by 1.04 eV, which makes the least direct gap 5.78 eV, as in HSE06. The band gap in HSE06 is 5.71 eV, and without phonons nothing is absorbed between the two.", "The transition across r²SCAN's least direct gap, at Γ, is forbidden or nearly so: its Kane energy 2|p|²/m is under 0.01 eV. The first transition at that point whose mean Kane energy is 1 eV or more lies 0.69 eV higher.", "Some polarisation reaches 1 per μm at 5.91 eV, and at 6.44 eV all of them do, a spread of 0.53 eV.", "Up to 13 eV, the mean ε₂, smoothed, has a peak of 4.1 at 10.4 eV.", "The onsets share the error of HSE06's gap. In our tests on crystals other than halides to which it gave 4 to 6 eV, HSE06 missed 14 measured band gaps by 0.4 eV on average, nearly always too narrow, and 28 edges of absorption by as much, either way."]}, "run_times": {"this_property": ["HSE06 single point with band energies (20 atoms, 3×3×3 k-mesh, bands at 1 k-point): 29 s on 16 vCPUs (AMD EPYC).", "r²SCAN single point with independent-particle optics, 2 runs (20 atoms, 75 k-points): 30 s (1 k-point for the optics, 61 empty bands) and 7.9 min (82 empty bands) on 4 vCPUs (AMD EPYC).", "Together these used 41 vCPU-minutes."]}}